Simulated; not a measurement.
{"formula": "Ce3Si2S8Br", "space_group": "C2/c", "property": "relaxed structure and formation energy", "method": {"name": "r²SCAN", "program": "dft", "known_error": "On compounds other than oxides and halides in our tests, it missed measured formation enthalpies by 0.06 eV per atom and volumes by 1.6% on average."}, "notes": ["A learned potential took the relaxation's first steps, and DFT finished it. No distortion of lower symmetry was looked for, except any that an order of spins or orbitals brings, so the crystal may be unstable against one.", "The hull is built from a list of measured and predicted phases of these elements, in the same method. Most of those were relaxed by a learned potential and then loosely by DFT, which in a few left the potential's cell as it was.", "A label such as Ce1 counts that element's sites, in the structure's order.", "Our list of phases has no other structure of this formula, so none was compared.", "r²SCAN leaves the 4f electron of trivalent Ce at the Fermi level, which can make an insulator a metal. A partly filled 4f shell has several states in r²SCAN, and a calculation can end in one that is up to 0.1 eV per atom above the lowest.", "r²SCAN can choose the wrong magnetic order, or give one to a crystal that really has none.", "The moment on Ce is the spin alone, without the orbital moment, which opposes the spin and is usually larger."], "caution": "Some of these results are doubtful; see the notes after them.", "values": {"formation_energy_eV_per_atom": -1.751, "energy_above_hull_meV_per_atom": 0, "cohesive_energy_eV_per_atom": 5.05, "band_gap_eV": 0.96, "gap_is_direct": true, "least_direct_gap_eV": 0.96, "density_g_per_cm3": 4.01, "volume_Å3_per_atom": 24.03, "magnetic_order": "ferrimagnetic", "kind_of_order_is_decided_in_this_method": false, "net_moment_μB_per_formula_unit": 1.0, "dimensions_of_bonding": 3, "is_polar": false, "nearest_neighbours_Å": {"Si–S": 2.11, "Ce–S": 2.91, "Ce–Br": 3.08}, "neighbours": {"Ce1": "8 S (4 at 2.91 to 2.92 and 4 at 3.28 to 3.37 Å) and 1 Br at 3.08 Å", "Ce2": "8 S at 2.93 to 3.11 Å and 1 Br at 3.38 Å", "Si": "4 S (3 at 2.11 and 1 at 2.13 Å) [SiS₄ tetrahedron, angles 106 to 114°]", "S1, S2, S3 and S4": "1 Si at 2.11 to 2.13 Å and 3 Ce at 2.91 to 3.37 Å", "Br": "3 Ce (1 at 3.08 and 2 at 3.38 Å)"}, "shortest_distances_of_other_pairs_Å": {"Ce–Si": 3.63}, "lowest_mixture_of_other_formulas": [{"formula": "Ce4Si3S12", "space_group": "P2_1/c", "share_of_atoms": 0.905, "formation_energy_eV_per_atom": -1.685, "structure_is_by_analogy": true}, {"formula": "CeBr3", "space_group": "P6_3/m", "share_of_atoms": 0.095, "formation_energy_eV_per_atom": -2.204, "structure_is_from": "the Materials Project"}], "energy_above_that_mixture_meV_per_atom": -17}, "measured": ["Measured at an unlisted temperature: a = 15.704 Å, b = 7.765 Å, c = 10.922 Å and β = 97.28° (Hatscher and Urland, Zeitschrift für anorganische und allgemeine Chemie 628, 608, 2002; COD 1535143). The relaxed volume is 1.9% larger. In the measured cell, the relaxed fractional coordinates put every atom within 0.04 Å of its measured place.", "Measured: band gap 2.82 eV (monoclinic).", "Measured: density 4.087 g/cm³ (monoclinic, single crystal, X-ray density).", "Measured: volume 23.59 Å³/atom (diffraction)."], "structure": {"cell": {"a": 15.817, "b": 7.783, "c": 11.015, "beta": 97.07}, "sites": [["Ce", "4e", 0, 0.1093, 0.25], ["Ce", "8f", 0.1953, 0.3778, 0.6845], ["Si", "8f", 0.1603, 0.0334, 0.0307], ["S", "8f", 0.067, 0.1549, 0.5506], ["S", "8f", 0.1457, 0.2473, 0.1434], ["S", "8f", 0.1489, 0.0924, 0.8421], ["S", "8f", 0.2167, 0.4288, 0.4151], ["Br", "4e", 0, 0.5055, 0.25]], "relaxed_in": "r²SCAN", "before_relaxation": {"source": "a measured one from the Crystallography Open Database", "space_group": "C2/c", "cell": {"a": 15.704, "b": 7.765, "c": 10.922, "beta": 97.28}, "sites": [["Ce", "4e", 0, 0.1088, 0.25], ["Ce", "8f", 0.1935, 0.3808, 0.6831], ["Si", "8f", 0.1597, 0.0339, 0.0292], ["S", "8f", 0.066, 0.1556, 0.5472], ["S", "8f", 0.1454, 0.2472, 0.1435], ["S", "8f", 0.1489, 0.0953, 0.8406], ["S", "8f", 0.2166, 0.4285, 0.4153], ["Br", "4e", 0, 0.5081, 0.25]]}}, "notes_on_the_results": {"notes": ["Through its 8 S and 1 Br, Ce1 shares edges with 8 Ce and 4 Si, and corners with 2 Ce. Through its 8 S and 1 Br, Ce2 shares faces with 2 Ce, edges with 4 Ce and 3 Si, and corners with 4 Ce and 2 Si. Through its 4 S, Si shares edges with 5 Ce, and corners with 2 Ce.", "The formation energy is relative to fcc Ce, diamond Si, orthorhombic S₈ and solid Br₂.", "The Ce₄Si₃S₁₂ in the mixture lies 13 meV per atom below a measured form, which is in space group R3c (COD 4002575).", "The relaxed crystal is itself among the listed phases, one from the Materials Project, and the Materials Project or the COD lists a sample in its space group.", "The magnetic order is undecided, since the lowest states are too close to rank with confidence.", "The band gap is direct, at the zone-boundary point k = (1, 0, 0). Both edges of the gap belong to the majority spin. The valence bands are as high at the zone-boundary point k = (0.5, 0.5, 0), to within 0.01 eV. Here k is in the reciprocal axes of the conventional cell.", "Beside the open 4f shell of trivalent Ce, the gap in r²SCAN usually opens at the 4f levels, and one of this size was typically a third of HSE06's in our tests."]}, "run_times": {"relaxation_and_ground_state": ["The learned potential PET-MAD, first guess at the structure, which DFT may not use (28 atoms): 14 s on 4 vCPUs (AMD EPYC).", "r²SCAN single point, 29 runs: from 63 s (28 atoms, 30 k-points, light settings) to 21 min (28 atoms, 64 k-points, spin-polarised) on 16 vCPUs (AMD EPYC), summing to 3.4 h.", "r²SCAN relaxation (28 atoms, 30 k-points, spin-polarised, 10 steps): 8.5 min on 16 vCPUs (AMD EPYC).", "r²SCAN single point, with its SCF unconverged (28 atoms, 64 k-points, spin-polarised): 8.1 min on 16 vCPUs (AMD EPYC).", "r²SCAN single point with band energies, 3 runs (28 atoms, 64 k-points, spin-polarised): from 10 min to 16 min (both of those: bands at 88 k-points) on 16 vCPUs (AMD EPYC), summing to 41 min.", "r²SCAN single point with band energies, with its SCF unconverged, 2 runs (28 atoms, 64 k-points, spin-polarised): 7.6 min (bands at 88 k-points) and 7.8 min (bands at 14 k-points) on 16 vCPUs (AMD EPYC).", "Together these used 74 vCPU-hours."]}}